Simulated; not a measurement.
{"series": "Binding of L, with a charge of −2, to give V(III) with 1 × L, at a net charge of +1", "what_changes": "the ligand L", "about": "These values are gathered from the members' own records, and the series may have further members that aren't given here. A pair of members is compared in the methods that have both. The methods disagree on it if two put it in opposite orders, each by more than any stated margin, and it's otherwise too close to tell if one is within that margin. Signs are counted likewise. A percentage is null where the mean size is within the margin. Agreement between methods doesn't show that they're right.", "quantities": [{"quantity": "log₁₀ K of binding, with 12 outer waters", "methods_and_checks": ["Single points in def2-TZVPD and SMD water, with any CCSD(T) in a local approximation (DLPNO) and near its basis limit, on B3LYP-D4's structures and vibrations of the lowest forms that a learned potential proposed, at 25 °C. Any CCSD(T) has ωB97M-V's outer waters. All methods share their arrangements, which scatter by about 6 kJ/mol a solute, so small differences between members may be chance. Against 553 binding constants that were measured, or follow from measured constants, ωB97M-V's values with 12 outer waters were 2.5 powers of ten off on average (50% of their mean size), with a mean error of +1.8. The other methods' average misses were: PBE0-D3(BJ) 3.3, r²SCAN-D4 2.9, CCSD(T) 2.5 (on 131). Between like-charged cases that differ only in the ion or the ligand, the 2741 changes were off by 67% of their measured mean size, and 92% of the 1754 of a power of ten or more had the right sign. Within one oxidation state, the 2708 changes were off by 67% of their measured mean size, and 92% of the 1736 of a power of ten or more had the right sign. The check of ωB97M-V, whose marks were 2 powers of ten, 50% and 85%, was missed."], "members": [{"member": "1-hydroxyethane-1,1-diphosphonate, as C₂H₆O₇P₂²⁻", "note": "[V(H₂O)₆]³⁺ + C₂H₆O₇P₂²⁻ ⇌ [V(C₂H₆O₇P₂)(H₂O)₄]⁺ + 2 H₂O.", "ωB97M-V": 8.0, "PBE0-D3(BJ)": 10.6, "r²SCAN-D4": 8.5}, {"member": "L-tartrate, as C₄H₄O₆²⁻", "note": "[V(H₂O)₆]³⁺ + C₄H₄O₆²⁻ ⇌ [V(C₄H₄O₆)(H₂O)₄]⁺ + 2 H₂O.", "ωB97M-V": 5.5, "PBE0-D3(BJ)": 8.1, "r²SCAN-D4": 8.2}, {"member": "catecholate, as C₆H₄O₂²⁻", "note": "[V(H₂O)₆]³⁺ + C₆H₄O₂²⁻ ⇌ [V(C₆H₄O₂)(H₂O)₄]⁺ + 2 H₂O.", "ωB97M-V": 23.6, "PBE0-D3(BJ)": 24.1, "r²SCAN-D4": 23.3}, {"member": "malonate, as C₃H₂O₄²⁻", "note": "[V(H₂O)₆]³⁺ + C₃H₂O₄²⁻ ⇌ [V(C₃H₂O₄)(H₂O)₄]⁺ + 2 H₂O.", "ωB97M-V": 8.8, "PBE0-D3(BJ)": 10.5, "r²SCAN-D4": 10.1}, {"member": "oxalate, as C₂O₄²⁻", "note": "[V(H₂O)₆]³⁺ + C₂O₄²⁻ ⇌ [V(C₂O₄)(H₂O)₄]⁺ + 2 H₂O.", "ωB97M-V": 8.1, "PBE0-D3(BJ)": 9.7, "r²SCAN-D4": 9.9}, {"member": "phosphate, as HPO₄²⁻", "note": "[V(H₂O)₆]³⁺ + HPO₄²⁻ ⇌ [V(H₂PO₄)(OH)(H₂O)₄]⁺ + H₂O.", "ωB97M-V": 5.2, "PBE0-D3(BJ)": 6.3, "r²SCAN-D4": 6.3}, {"member": "sulfate, as SO₄²⁻", "note": "[V(H₂O)₆]³⁺ + SO₄²⁻ ⇌ [V(SO₄)(H₂O)₅]⁺ + H₂O.", "ωB97M-V": 5.0, "PBE0-D3(BJ)": 7.0, "r²SCAN-D4": 6.9}], "agreement": {"margin": 0.5, "all methods": {"on_each_member's_sign": {"agree": 7, "disagree": 0}, "on_each_pair's_order": {"agree": 14, "disagree": 1, "too_close_to_tell": 6}}, "PBE0-D3(BJ) against ωB97M-V": {"on_each_member's_sign": {"agree": 7, "disagree": 0}, "on_each_pair's_order": {"agree": 16, "disagree": 0, "too_close_to_tell": 5}, "mean_difference": 1.73, "mean_absolute_difference_as_percent_of_the_mean_size": 18.8, "mean_absolute_difference_in_changes_between_members_as_percent_of_their_mean_size": 14.8}, "r²SCAN-D4 against ωB97M-V": {"on_each_member's_sign": {"agree": 7, "disagree": 0}, "on_each_pair's_order": {"agree": 15, "disagree": 0, "too_close_to_tell": 6}, "mean_difference": 1.29, "mean_absolute_difference_as_percent_of_the_mean_size": 15.0, "mean_absolute_difference_in_changes_between_members_as_percent_of_their_mean_size": 19.1}}}, {"quantity": "log₁₀ K of binding, with no outer waters", "methods_and_checks": ["Single points in def2-TZVPD and SMD water, with any CCSD(T) in a local approximation (DLPNO) and near its basis limit, on B3LYP-D4's structures and vibrations of the lowest forms that a learned potential proposed, at 25 °C. Each species' form was chosen by ωB97M-V, allowing for outer waters, and so needn't be its lowest without them, or in another method. Against 553 binding constants that were measured, or follow from measured constants, ωB97M-V's values with no outer waters were 9.3 powers of ten off on average (185% of their mean size), with a mean error of +9.3. The other methods' average misses were: PBE0-D3(BJ) 10.0, r²SCAN-D4 10.1, LC-ωPBE-D3(BJ) 10.4, CCSD(T) 9.1 (on 188). Between like-charged cases that differ only in the ion or the ligand, the 2741 changes were off by 121% of their measured mean size, and 93% of the 1754 of a power of ten or more had the right sign. Within one oxidation state, the 2708 changes were off by 120% of their measured mean size, and 93% of the 1736 of a power of ten or more had the right sign. The check of ωB97M-V, whose marks were 2 powers of ten, 50% and 85%, was missed."], "members": [{"member": "1-hydroxyethane-1,1-diphosphonate, as C₂H₆O₇P₂²⁻", "note": "[V(H₂O)₆]³⁺ + C₂H₆O₇P₂²⁻ ⇌ [V(C₂H₆O₇P₂)(H₂O)₄]⁺ + 2 H₂O.", "ωB97M-V": 25.1, "PBE0-D3(BJ)": 27.1, "r²SCAN-D4": 26.4, "LC-ωPBE-D3(BJ)": 26.3}, {"member": "L-tartrate, as C₄H₄O₆²⁻", "note": "[V(H₂O)₆]³⁺ + C₄H₄O₆²⁻ ⇌ [V(C₄H₄O₆)(H₂O)₄]⁺ + 2 H₂O.", "ωB97M-V": 21.6, "PBE0-D3(BJ)": 22.6, "r²SCAN-D4": 23.9, "LC-ωPBE-D3(BJ)": 22.3}, {"member": "catecholate, as C₆H₄O₂²⁻", "note": "[V(H₂O)₆]³⁺ + C₆H₄O₂²⁻ ⇌ [V(C₆H₄O₂)(H₂O)₄]⁺ + 2 H₂O.", "ωB97M-V": 45.0, "PBE0-D3(BJ)": 45.7, "r²SCAN-D4": 47.2, "LC-ωPBE-D3(BJ)": 45.8}, {"member": "malonate, as C₃H₂O₄²⁻", "note": "[V(H₂O)₆]³⁺ + C₃H₂O₄²⁻ ⇌ [V(C₃H₂O₄)(H₂O)₄]⁺ + 2 H₂O.", "ωB97M-V": 26.1, "PBE0-D3(BJ)": 27.0, "r²SCAN-D4": 27.6, "LC-ωPBE-D3(BJ)": 26.4}, {"member": "oxalate, as C₂O₄²⁻", "note": "[V(H₂O)₆]³⁺ + C₂O₄²⁻ ⇌ [V(C₂O₄)(H₂O)₄]⁺ + 2 H₂O.", "ωB97M-V": 24.7, "PBE0-D3(BJ)": 25.3, "r²SCAN-D4": 26.8, "LC-ωPBE-D3(BJ)": 24.9}, {"member": "phosphate, as HPO₄²⁻", "note": "[V(H₂O)₆]³⁺ + HPO₄²⁻ ⇌ [V(H₂PO₄)(OH)(H₂O)₄]⁺ + H₂O.", "ωB97M-V": 26.1, "PBE0-D3(BJ)": 27.4, "r²SCAN-D4": 28.8, "LC-ωPBE-D3(BJ)": 26.1}, {"member": "sulfate, as SO₄²⁻", "note": "[V(H₂O)₆]³⁺ + SO₄²⁻ ⇌ [V(SO₄)(H₂O)₅]⁺ + H₂O.", "ωB97M-V": 18.4, "PBE0-D3(BJ)": 20.2, "r²SCAN-D4": 21.6, "LC-ωPBE-D3(BJ)": 18.6}], "agreement": {"margin": 0.5, "all methods": {"on_each_member's_sign": {"agree": 7, "disagree": 0}, "on_each_pair's_order": {"agree": 17, "disagree": 0, "too_close_to_tell": 4}}, "PBE0-D3(BJ) against ωB97M-V": {"on_each_member's_sign": {"agree": 7, "disagree": 0}, "on_each_pair's_order": {"agree": 17, "disagree": 0, "too_close_to_tell": 4}, "mean_difference": 1.19, "mean_absolute_difference_as_percent_of_the_mean_size": 4.4, "mean_absolute_difference_in_changes_between_members_as_percent_of_their_mean_size": 7.5}, "r²SCAN-D4 against ωB97M-V": {"on_each_member's_sign": {"agree": 7, "disagree": 0}, "on_each_pair's_order": {"agree": 19, "disagree": 0, "too_close_to_tell": 2}, "mean_difference": 2.19, "mean_absolute_difference_as_percent_of_the_mean_size": 8.2, "mean_absolute_difference_in_changes_between_members_as_percent_of_their_mean_size": 9.2}, "LC-ωPBE-D3(BJ) against ωB97M-V": {"on_each_member's_sign": {"agree": 7, "disagree": 0}, "on_each_pair's_order": {"agree": 17, "disagree": 0, "too_close_to_tell": 4}, "mean_difference": 0.486, "mean_absolute_difference_as_percent_of_the_mean_size": 1.8, "mean_absolute_difference_in_changes_between_members_as_percent_of_their_mean_size": 5.9}}}, {"quantity": "the product's shortest bond from the centre to that ligand, in Å", "methods_and_checks": ["B3LYP-D4 in C-PCM water, with no outer waters. Each species' form was chosen by ωB97M-V, allowing for outer waters, and so needn't be its lowest without them, or in another method."], "members": [{"member": "1-hydroxyethane-1,1-diphosphonate, as C₂H₆O₇P₂²⁻", "note": "In [V(C₂H₆O₇P₂)(H₂O)₄]⁺.", "B3LYP-D4": 1.948}, {"member": "L-tartrate, as C₄H₄O₆²⁻", "note": "In [V(C₄H₄O₆)(H₂O)₄]⁺.", "B3LYP-D4": 1.838}, {"member": "catecholate, as C₆H₄O₂²⁻", "note": "In [V(C₆H₄O₂)(H₂O)₄]⁺.", "B3LYP-D4": 1.923}, {"member": "malonate, as C₃H₂O₄²⁻", "note": "In [V(C₃H₂O₄)(H₂O)₄]⁺.", "B3LYP-D4": 1.922}, {"member": "oxalate, as C₂O₄²⁻", "note": "In [V(C₂O₄)(H₂O)₄]⁺.", "B3LYP-D4": 1.963}, {"member": "phosphate, as HPO₄²⁻", "note": "In [V(H₂PO₄)(OH)(H₂O)₄]⁺.", "B3LYP-D4": 1.972}, {"member": "sulfate, as SO₄²⁻", "note": "In [V(SO₄)(H₂O)₅]⁺.", "B3LYP-D4": 1.906}]}]}